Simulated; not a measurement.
{"series": "Crystals in Pnma with 4 Cu, 4 Ge and 4 X in the primitive cell: Hall coefficients", "what_changes": "the element X, and at times its site or the structure's type", "about": "These values are gathered from the members' own records, and the series may have further members that aren't given here. A pair of members is compared in the methods that have both. The methods disagree on it if two put it in opposite orders, each by more than any stated margin, and it's otherwise too close to tell if one is within that margin. Signs are counted likewise. A percentage is null where the mean size is within the margin. Agreement between methods doesn't show that they're right.", "quantities": [{"quantity": "the mean weak-field Hall coefficient at 295 K, for equal mean free paths, in 1e-10 m³/C", "methods_and_checks": ["Plane-wave PAW DFT, on perfect crystals at zero pressure, some of which may really be disordered, or stable only at another pressure or temperature. The main method is r²SCAN. Every method takes the main one's 0 K lattice. The transport is semiclassical, and the scattering isn't calculated: all states are assumed to have equal paths. The mean is a third of the Hall tensor's trace, and is negative for electrons. Our Hall coefficients missed their lab check, which was fixed beforehand for equal paths. In 15 nonmagnetic compounds at room temperature, two of them silicides and none an aluminide, the main method's differed from the measured ones by a median 59%, with one sign wrong, and 5 of 14 elements' signs were wrong too. For equal times the compounds' differed by 57%, with no sign wrong. With the phonons' own scattering they differed by 39%, with no sign wrong, in the 14 that gave a value. Most of the measurements are of films or were read off figures, and three doubtful ones were left out. Other studies of three of our worst misses, which we looked for only afterwards, differ from those used by up to tenfold and lie nearer to ours, so these figures may overstate our errors up to twofold."], "members": [{"member": "TiCuGe (Pnma)", "note": "In HSE06 the program warned of a possible lower state, with a gap or unpaired spins, though true metals can get that warning too. None was searched for.", "r²SCAN": 2.22, "PBEsol": 2.4, "LAK": 2.42, "HSE06": 2.49, "r²SCAN with spin–orbit coupling": 2.21}, {"member": "ZrCuGe (Pnma)", "note": "In HSE06 the program warned of a possible lower state, with a gap or unpaired spins, though true metals can get that warning too. None was searched for.", "r²SCAN": 2.63, "PBEsol": 2.78, "LAK": 2.69, "HSE06": 2.75, "r²SCAN with spin–orbit coupling": 2.65}], "agreement": {"margin": 0.05, "all methods": {"on_each_member's_sign": {"agree": 2, "disagree": 0}, "on_each_pair's_order": {"agree": 1, "disagree": 0}}, "PBEsol against r²SCAN": {"on_each_member's_sign": {"agree": 2, "disagree": 0}, "on_each_pair's_order": {"agree": 1, "disagree": 0}, "mean_difference": 0.165, "mean_absolute_difference_as_percent_of_the_mean_size": 6.8, "mean_absolute_difference_in_changes_between_members_as_percent_of_their_mean_size": 7.3}, "LAK against r²SCAN": {"on_each_member's_sign": {"agree": 2, "disagree": 0}, "on_each_pair's_order": {"agree": 1, "disagree": 0}, "mean_difference": 0.13, "mean_absolute_difference_as_percent_of_the_mean_size": 5.4, "mean_absolute_difference_in_changes_between_members_as_percent_of_their_mean_size": 34.1}, "HSE06 against r²SCAN": {"on_each_member's_sign": {"agree": 2, "disagree": 0}, "on_each_pair's_order": {"agree": 1, "disagree": 0}, "mean_difference": 0.195, "mean_absolute_difference_as_percent_of_the_mean_size": 8.0, "mean_absolute_difference_in_changes_between_members_as_percent_of_their_mean_size": 36.6}, "r²SCAN with spin–orbit coupling against r²SCAN": {"on_each_member's_sign": {"agree": 2, "disagree": 0}, "on_each_pair's_order": {"agree": 1, "disagree": 0}, "mean_difference": 0.005, "mean_absolute_difference_as_percent_of_the_mean_size": 0.6, "mean_absolute_difference_in_changes_between_members_as_percent_of_their_mean_size": 7.3}}}, {"quantity": "the mean weak-field Hall coefficient at 295 K, for equal relaxation times, in 1e-10 m³/C", "methods_and_checks": ["Plane-wave PAW DFT, on perfect crystals at zero pressure, some of which may really be disordered, or stable only at another pressure or temperature. The main method is r²SCAN. Every method takes the main one's 0 K lattice. The transport is semiclassical, and the scattering isn't calculated: all states are assumed to have equal times. The mean is a third of the Hall tensor's trace, and is negative for electrons. Our Hall coefficients missed their lab check, which was fixed beforehand for equal paths. In 15 nonmagnetic compounds at room temperature, two of them silicides and none an aluminide, the main method's differed from the measured ones by a median 59%, with one sign wrong, and 5 of 14 elements' signs were wrong too. For equal times the compounds' differed by 57%, with no sign wrong. With the phonons' own scattering they differed by 39%, with no sign wrong, in the 14 that gave a value. Most of the measurements are of films or were read off figures, and three doubtful ones were left out. Other studies of three of our worst misses, which we looked for only afterwards, differ from those used by up to tenfold and lie nearer to ours, so these figures may overstate our errors up to twofold."], "members": [{"member": "TiCuGe (Pnma)", "note": "In HSE06 the program warned of a possible lower state, with a gap or unpaired spins, though true metals can get that warning too. None was searched for.", "r²SCAN": 3.45, "PBEsol": 3.58, "LAK": 3.57, "HSE06": 3.53, "r²SCAN with spin–orbit coupling": 3.48}, {"member": "ZrCuGe (Pnma)", "note": "In HSE06 the program warned of a possible lower state, with a gap or unpaired spins, though true metals can get that warning too. None was searched for.", "r²SCAN": 3.61, "PBEsol": 3.58, "LAK": 3.75, "HSE06": 4.15, "r²SCAN with spin–orbit coupling": 3.63}], "agreement": {"margin": 0.05, "all methods": {"on_each_member's_sign": {"agree": 2, "disagree": 0}, "on_each_pair's_order": {"agree": 0, "disagree": 0, "too_close_to_tell": 1}}, "PBEsol against r²SCAN": {"on_each_member's_sign": {"agree": 2, "disagree": 0}, "on_each_pair's_order": {"agree": 0, "disagree": 0, "too_close_to_tell": 1}, "mean_difference": 0.05, "mean_absolute_difference_as_percent_of_the_mean_size": 2.3, "mean_absolute_difference_in_changes_between_members_as_percent_of_their_mean_size": 100.0}, "LAK against r²SCAN": {"on_each_member's_sign": {"agree": 2, "disagree": 0}, "on_each_pair's_order": {"agree": 1, "disagree": 0}, "mean_difference": 0.13, "mean_absolute_difference_as_percent_of_the_mean_size": 3.7, "mean_absolute_difference_in_changes_between_members_as_percent_of_their_mean_size": 12.5}, "HSE06 against r²SCAN": {"on_each_member's_sign": {"agree": 2, "disagree": 0}, "on_each_pair's_order": {"agree": 1, "disagree": 0}, "mean_difference": 0.31, "mean_absolute_difference_as_percent_of_the_mean_size": 8.8, "mean_absolute_difference_in_changes_between_members_as_percent_of_their_mean_size": 287.5}, "r²SCAN with spin–orbit coupling against r²SCAN": {"on_each_member's_sign": {"agree": 2, "disagree": 0}, "on_each_pair's_order": {"agree": 1, "disagree": 0}, "mean_difference": 0.025, "mean_absolute_difference_as_percent_of_the_mean_size": 0.7, "mean_absolute_difference_in_changes_between_members_as_percent_of_their_mean_size": 6.2}}}, {"quantity": "the transverse magnetoresistance at 295 K, in 10 T and for a path of 10 nm, in %", "methods_and_checks": ["Plane-wave PAW DFT, on perfect crystals at zero pressure, some of which may really be disordered, or stable only at another pressure or temperature. The main method is r²SCAN. Every method takes the main one's 0 K lattice. The transport is semiclassical, and the scattering isn't calculated: all states are assumed to have equal paths. It's a mean over three axes at right angles, and has no lab check."], "members": [{"member": "TiCuGe (Pnma)", "note": "In HSE06 the program warned of a possible lower state, with a gap or unpaired spins, though true metals can get that warning too. None was searched for.", "r²SCAN": 1.8, "PBEsol": 1.8, "LAK": 1.7, "HSE06": 1.7, "r²SCAN with spin–orbit coupling": 2.4}, {"member": "ZrCuGe (Pnma)", "note": "In HSE06 the program warned of a possible lower state, with a gap or unpaired spins, though true metals can get that warning too. None was searched for.", "r²SCAN": 1.7, "PBEsol": 1.7, "LAK": 1.6, "HSE06": 1.6, "r²SCAN with spin–orbit coupling": 2.4}], "agreement": {"margin": 0.01, "all methods": {"on_each_member's_sign": {"agree": 2, "disagree": 0}, "on_each_pair's_order": {"agree": 0, "disagree": 0, "too_close_to_tell": 1}}, "PBEsol against r²SCAN": {"on_each_member's_sign": {"agree": 2, "disagree": 0}, "on_each_pair's_order": {"agree": 1, "disagree": 0}, "mean_difference": 0.0, "mean_absolute_difference_as_percent_of_the_mean_size": 0.0, "mean_absolute_difference_in_changes_between_members_as_percent_of_their_mean_size": 0.0}, "LAK against r²SCAN": {"on_each_member's_sign": {"agree": 2, "disagree": 0}, "on_each_pair's_order": {"agree": 1, "disagree": 0}, "mean_difference": -0.1, "mean_absolute_difference_as_percent_of_the_mean_size": 5.7, "mean_absolute_difference_in_changes_between_members_as_percent_of_their_mean_size": 0.0}, "HSE06 against r²SCAN": {"on_each_member's_sign": {"agree": 2, "disagree": 0}, "on_each_pair's_order": {"agree": 1, "disagree": 0}, "mean_difference": -0.1, "mean_absolute_difference_as_percent_of_the_mean_size": 5.7, "mean_absolute_difference_in_changes_between_members_as_percent_of_their_mean_size": 0.0}, "r²SCAN with spin–orbit coupling against r²SCAN": {"on_each_member's_sign": {"agree": 2, "disagree": 0}, "on_each_pair's_order": {"agree": 0, "disagree": 0, "too_close_to_tell": 1}, "mean_difference": 0.65, "mean_absolute_difference_as_percent_of_the_mean_size": 37.1, "mean_absolute_difference_in_changes_between_members_as_percent_of_their_mean_size": 100.0}}}]}